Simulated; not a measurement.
{"formula": "CuPt2S4", "space_group": "P2/m", "property": "electronic permittivity and Born charges", "method": {"name": "HSE06 perturbation theory, with the ions held, on the structure from r²SCAN", "program": "dft", "known_error": "In our tests of HSE06 on 19 crystals without moments, the electronic permittivity was typically 2% from the measured one, and at worst 35% too low."}, "notes": ["Those differ slightly, which adds to the error of any difference between the runs, and can by itself fail a check.", "The structure's stability wasn't tested in HSE06.", "The values leave out spin–orbit coupling.", "The remaining notes are on the crystal's structure and ground state.", "r²SCAN puts Cu's and Ag's filled d levels too high, so such a compound's gap is typically 0.6 to 1.1 eV too narrow, and can close."], "caution": "Some of these results are doubtful; see the notes after them.", "values": {"electronic_permittivity": null, "refractive_index": null, "principal_refractive_indices": null, "birefringence": null, "reflectance_below_the_gap": null, "electronic_polarisability_Å3_per_formula_unit": null, "electronic_permittivity_tensor": null, "born_charges_e": null}, "structure": {"cell": {"a": 6.23, "b": 6.931, "c": 6.417, "beta": 115.22}, "sites": [["Cu", "2m", 0.1612, 0, 0.3577], ["Pt", "1b", 0, 0.5, 0], ["Pt", "1h", 0.5, 0.5, 0.5], ["Pt", "2j", 0.5, 0.2484, 0], ["S", "2m", 0.2468, 0, 0.755], ["S", "2n", 0.2366, 0.5, 0.783], ["S", "4o", 0.2834, 0.2676, 0.2308]], "relaxed_in": "r²SCAN", "starting_structure": "a calculated one from the Materials Project"}, "ground_state": {"method": "r²SCAN", "program": "dft", "energy_above_hull_meV_per_atom": 0, "magnetic_order": "none"}, "notes_on_the_results": {"notes": ["The numbers that follow are only as calculated, and are too unsure to count as results. The response to a field didn't converge with the k-points of our usual mesh, and no finer one was run.", "Electronic permittivity ε∞, with the ions held: 11.16 along b, and from 10.28 to 14.74 in the plane of a and c, with a mean of 12.06. Well below the gap and above the vibrations, the mean gives a refractive index of 3.473, and the birefringence is 0.633.", "Born charges in e, as means over directions, with their range over an element's sites: Cu +0.34, Pt −0.12 to +1.67, S −0.92 to −0.34.", "Where the gap without exact exchange is narrow or closed, as it is here, HSE06's electronic permittivity can be far off."]}, "run_times": {"this_property": ["HSE06 single point (14 atoms, 32 k-points): 23 s on 16 vCPUs (AMD EPYC).", "HSE06 DFPT permittivity and Born charges with their ground state (14 atoms, 32 k-points): 17 min on 32 vCPUs (AMD EPYC).", "r²SCAN DFPT permittivity and Born charges with their ground state (14 atoms, 32 k-points): 2.2 min on 16 vCPUs (AMD EPYC).", "r²SCAN DFPT permittivity and Born charges with their ground state (14 atoms, 168 k-points, further k-points of its own for the field's response): 3.0 min on 16 vCPUs (AMD EPYC).", "Together these used 10 vCPU-hours."]}}